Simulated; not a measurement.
{"formula": "NaTl2AsCl6", "space_group": "R-3", "property": "spin–orbit splittings at the band edges", "method": {"name": "r²SCAN with spin–orbit coupling", "program": "dft", "known_error": "In our tests on 11 semiconductors with no atom heavier than tellurium, r²SCAN's split-off energies were typically 5% under the measured ones (in Carrier and Wei, arXiv:cond-mat/0403409), while its gaps are usually too narrow, and its spin splittings have had only one test against measurement (Sakano et al., arXiv:1205.3005)."}, "notes": ["The bands, and so the gap, were made self-consistent with spin–orbit coupling, with no atom moved.", "The crystal has an inversion, which with time reversal keeps every level twofold, so no band's spins are split.", "Coordinates of k are in the reciprocal axes of the conventional cell.", "The remaining notes are on the crystal's structure and ground state.", "Without spin–orbit coupling, the gap in r²SCAN+rVV10 of a halide of Tl or Pb is typically about 10% too narrow."], "structure": {"cell": {"a": 7.335, "c": 17.059}, "sites": [["Na", "3a", 0, 0, 0], ["Tl", "6c", 0, 0, 0.2542], ["As", "3b", 0, 0, 0.5], ["Cl", "18f", 0.0206, 0.4465, 0.25]], "relaxed_in": "r²SCAN+rVV10", "starting_structure": "a calculated one from the Alexandria database"}, "values": {"r²SCAN_gap_without_the_coupling_eV": 3.5, "r²SCAN_gap_with_the_coupling_eV": 3.46, "valence_top_at": "near k = (0.36, −0.28, 1.47)", "conduction_bottom_at": "zone-boundary point k = (0.5, 0, 0.5)", "valence_spin_splitting_meV": 0, "valence_spin_splitting_coefficient_α_eV_Å": 0, "conduction_spin_splitting_meV": 0, "conduction_spin_splitting_coefficient_α_eV_Å": 0}, "ground_state": {"method": "r²SCAN+rVV10", "program": "dft", "energy_above_hull_meV_per_atom": 30, "magnetic_order": "none"}, "notes_on_the_results": {"notes": ["Without the coupling, neither edge is a threefold level that lies clear of the other bands, so no split-off energy is given."]}, "run_times": {"this_property": ["r²SCAN single point, 2 runs (10 atoms): 5 s (50 k-points) and 17 s (162 k-points) on 4 vCPUs (Intel Xeon).", "r²SCAN single point with band energies, 2 runs (10 atoms, 50 k-points): 18 s (bands at 26 k-points) and 21 s (bands at 41 k-points) on 4 vCPUs (Intel Xeon).", "r²SCAN+SOC single point with band energies (10 atoms, 50 k-points, with a search for the band edges over many further k-points): 17 s on 16 vCPUs (Intel Xeon).", "Together these used 8.6 vCPU-minutes."]}}